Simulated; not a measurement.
{"formula": "La2Rh3Ir", "space_group": "R-3m", "property": "surface energy and work function", "of": {"face": "(1 0 -1 1)", "terminations": ["Rh, with La at 0.55 Å beneath it as cut", "La, with Rh2Ir at 1.66 Å beneath it as cut"]}, "method": {"name": "r²SCAN on a slab", "program": "dft", "known_error": "In our r²SCAN tests, work functions were 0.2 eV too low on average and up to 0.7 (37 faces of 16 crystals), and five elements' mean surface energies within 21% of measurement; compounds' are untested."}, "notes": ["The surface stress is rough: in our test on one face of a metal, it went from 0.8 to 1.9 N/m with the mesh and the thickness.", "The slab's two sides differ, so its energy and stress are their means, and any pair of numbers is in the order of the terminations.", "The slab is bare and stoichiometric. A learned potential (PET-OMat) chose its cut and starting positions, from which r²SCAN relaxed it, with its middle held. A reconstruction may have been missed, and no other thickness was tried.", "The values leave out spin–orbit coupling."], "values": {"mean_surface_energy_J_per_m2": 1.62, "work_function_eV": [2.89, 1.93], "mean_tensile_surface_stress_averaged_over_directions_N_per_m": 3.2, "outer_atoms_move_out_from_slab_middle_A": [{"Rh": -0.15}, {"La": -0.22}]}, "structure": {"cell": {"a": 5.419, "c": 13.277}, "sites": [["La", "6c", 0, 0, 0.3748], ["Rh", "9d", 0.5, 0, 0.5], ["Ir", "3a", 0, 0, 0]], "relaxed_in": "r²SCAN", "starting_structure": "a calculated one from the Alexandria database", "slab": {"atoms": 24, "thickness_A": 17.7, "surface_cell": {"a": 5.42, "b": 5.42, "gamma": 120.0}}}, "ground_state": {"method": "r²SCAN", "program": "dft", "energy_above_hull_meV_per_atom": 0, "magnetic_order": "none"}, "notes_on_the_results": {"notes": ["The cut breaks 27.5 La–Rh (3.18 Å), 11.8 La–La (3.32 Å), 7.9 La–Ir (3.18 Å), 7.9 Rh–Rh (2.71 Å) and 3.9 Rh–Ir (2.71 Å) bonds per nm², for the two new faces together.", "Another cut of this face gives 1.59 J/m²."]}, "run_times": {"this_property": ["The learned potential PET-OMat, first guess at the structure, which DFT may not use (6 atoms): 9 s on 4 vCPUs (AMD EPYC).", "The learned potential PET-OMat, screening and relaxations of candidate slabs, 3 runs (at most 112 atoms): from 53 s (1 face) to 6.5 min (12 faces) on 16 vCPUs (AMD EPYC), summing to 8.3 min.", "r²SCAN relaxation in a fixed cell, 7 runs (cell with vacuum): from 47 s (24 atoms, 49 k-points, 5 steps) to 6.8 min (48 atoms, 25 k-points, 11 steps) on 16 vCPUs (Intel Xeon), summing to 18 min.", "r²SCAN single point, 11 runs: from 30 s (24 atoms, 100 k-points, cell with vacuum) to 6.3 min (48 atoms, 60 k-points, cell with vacuum) on 16 vCPUs (Intel Xeon), summing to 23 min.", "r²SCAN single point, 3 runs (6 atoms): from 66 s (1,500 k-points) to 2.1 min (1,700 k-points) on 4 vCPUs (Intel Xeon), summing to 4.5 min.", "Together these used 14 vCPU-hours.", "These runs were for 7 cuts of its faces together."]}}